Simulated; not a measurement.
{"title": "HF replacing OH on (*Si)₂(*SiH)Si(OH), with a second HF as the proton's relay, on Si(100)-(2×1), with one OH and one H on each dimer, and every OH on the same side of the row", "sort": "exchange of an end group", "process": "chemical etching, by neutral molecules or atoms in a vacuum, with no ions, light or solvent", "equation": "(*Si)₂(*SiH)Si(OH) + HF(g) + HF(g) → (*Si)₂(*SiH)SiF + HF(g) + H₂O(g)", "notation": "A star marks an atom that is bound to the rest of the solid, a dot a dangling bond, and (g) one molecule or atom in the gas.", "surface": "Si(100)-(2×1), with one OH and one H on each dimer, and every OH on the same side of the row.", "molecules": ["HF, hydrogen fluoride"], "series": [{"series": "A molecule breaks one of a surface atom's bonds (the etchant: HF; the surface: Si(100)-(2×1), with one OH and one H on each dimer, and every OH on the same side of the row; the site: 1; the bond: to OH; the atom's end groups: (OH); the atom's bonds to the solid: 3)", "what_changes": "the proton's relay", "here": "HF"}, {"series": "A molecule breaks one of a surface atom's bonds (the etchant: HF; the proton's relay: HF; the atom's end groups: (OH); the atom's bonds to the solid: 3; the kind of bond: an end group's)", "what_changes": "the surface and its site", "here": "Si(100)-(2×1), with one OH and one H on each dimer, and every OH on the same side of the row; site 1; (*Si)₂(*SiH)Si(OH); bond to OH"}], "method": {"slab": "The slab was cut from the bulk crystal, with 7 atomic layers and an H-capped back. The lowest 2 layers and their H are held. The best arrangements from annealing with the learned potential PET-MAD-S were at most 0.01 eV lower in DFT. For this record DFT relaxed all but the 32 held atoms of the slab's 84 (Si₅₆H₂₄O₄), in a periodic cell of 10.87 by 10.87 Å at 90° (1.18 nm²) that is 27.5 Å high.", "dft": "Plane-wave PAW DFT, with a cutoff of 570 eV (around which the plane waves fade out), a 2×2 mesh of k-points shifted from Γ by 0.5 and 0.5 of a step, Gaussian smearing of 0.01 eV and a dipole correction. Each gas is one molecule in a box, at the same cutoff. Structures were converged on r²SCAN+rVV10's own forces, to 0.03 eV/Å unless a doubt says otherwise, by our optimiser, in which a learned potential only chooses the next point. Each energy is then a single point with a search for lower electronic states, magnetic ones included. The values in HSE06-D3(BJ), rev-vdW-DF2, RPBE and ωB97M-V are such single points on r²SCAN+rVV10's structures, and not those methods' own minima or saddles. RPBE has no dispersion term, so can put a state that dispersion binds, as it does a large adsorbed molecule, far too high.", "search": "Paths were searched with the potential PET-MAD (PET-MAD-S 1.6, learned from r²SCAN without spin), with D3(BJ) added. From 1 choice of reacting atoms it relaxed 179 poses with the bonds half made, tried to climb from 28 of them to saddles, and drove the bonds from 16 other starts, and found 39 paths, repeats included. 5 of the lowest paths were then tried in DFT. The record gives one that runs downhill from the gas if there is one, and otherwise the lowest, preferring those without side reactions. Each saddle has a negative curvature in DFT, and was followed down on both sides. A lower path, or another reaction altogether, may exist. Any barrier between the gas and the path's start wasn't searched for in DFT. Beside those counts, a second search from 35 new starts, with another learned potential, offered DFT one further path. The lowest product was also sought by a second search, from new starts. Adsorbed forms were then sought again, by 234 relaxations on PET-MAD, this time also keeping those in which a proton passes to a base. DFT relaxed none of the new forms. DFT also relaxed an adsorbed form that an earlier search had met on this surface, for this step or another. That gave the adsorbed complex.", "clusters": "A value “on a cluster” is the slab's in ωB97M-V, plus the named method's less ωB97M-V's on H12F2OSi4, which is cut from each structure around the reacting atoms, with H on its 8 cut bonds. A gas is its own cluster. Those runs are the DFT code's, all-electron and scalar-relativistic, with the functionals in x2c-TZVPPall with added diffuse functions, and with no counterpoise correction. CCSD(T) is on restricted Hartree–Fock orbitals, with a frozen core and frozen natural orbitals, in x2c-TZVPPall, and MP2 adds the step to x2c-QZVPPall with diffuse functions, without extrapolating. Whatever the cluster leaves out, such as most of a molecule's binding by dispersion, stays the hybrid's. As a test of the cut, the change from r²SCAN+rVV10 to ωB97M-V in the reaction energy differs by 0.01 eV between cluster and slab, or 4% of that value.", "zero_point_terms": "They are harmonic, from the vibrations of 11 atoms at and around the reacting bonds, with all the others held.", "warnings": "The optimiser's points go through the program's interface for dynamics, which can warn of a trajectory's energy whenever the search jumps to an unrelated structure. A real change of electronic state at a given structure shows against its single point, and is then listed as a doubt."}, "known_errors": ["Where 17 saddles from the same search were set against experiments, mostly for small molecules on silicon and metals, r²SCAN+rVV10's energy from the gas was off by 0.38 eV on average (70% of their mean size), and too low in 16. Against seven measured activation energies of eliminations from silanes, halodisilanes and germanes in the gas, r²SCAN+rVV10 with zero-point terms was off by 0.18 eV on average (8%), and missed our mark on the changes between like reactions (0.28 eV off, or about 100% of their mean size). On those molecules ωB97M-V (7%) and CCSD(T) (5%) met our marks. The highest step of one atom's removal didn't predict the measured activation energies of eight whole etches of Si and SiO₂, and missed our mark. Three of those, all by halogens or their atoms, had a stage for which no path to a stable product was found, and the other five were off by 0.8 eV on average (about 80%).", "In a random 44 steps with a whole barrier, a harder search from another seed moved that by a mean 0.04 eV (3%), and lowered no highest saddle by over 0.05 eV, but in two it found only a barrier 0.3 or 0.5 eV (5 or 48%) higher. Of eight with a partial or stray path, it lowered one by 1.05 eV (75% of those barriers' mean). Of 11 with no barrier, it gave a saddle in one. ", "Energies are electronic ones, extrapolated to no smearing, with no zero-point, thermal or entropy terms and no spin–orbit coupling. They hold for this slab and coverage, and the slab's size wasn't varied for this case.", "A lower adsorbed form may still lie nearby. "], "doubts": ["Some of these results are doubtful; see the notes after them."], "reacting_bonds": {"mechanism_searched": "The reacting Si atom gains F, and the O atom from which it parts gains H. The proton goes by way of a second HF, which takes it and gives up one of its own.", "site_and_mechanism": "by a relay", "bonds_to_form": ["Si49–F85", "F87–H86", "O73–H88"], "bonds_to_break": ["F85–H86", "F87–H88", "Si49–O73"]}, "outcome": "One saddle was found on the path. The step's largest rise is from the adsorbed complex to the products apart.", "values": [{"quantity": "barrier, for a later part of the step", "definition": "The energy of the saddle less that of the adsorbed complex. The path itself starts 0.71 eV above the latter, and no barrier between those two was calculated.", "eV": {"r²SCAN+rVV10": 0.76, "CCSD(T) on a cluster": 0.82, "HSE06-D3(BJ)": 0.84, "rev-vdW-DF2": 0.78, "RPBE": 0.78, "ωB97M-V": 0.72}, "agreement": "The slab's 4 methods with dispersion span 0.12 eV, or 16% of r²SCAN+rVV10's value.", "zero_point_term_to_add_eV": {"r²SCAN+rVV10": 0.02}}, {"quantity": "saddle's energy from the gas, for a later part of the step", "definition": "The energy of the saddle less that of the reactants apart. It's negative where the saddle lies below the gas's level.", "eV": {"r²SCAN+rVV10": -0.73, "CCSD(T) on a cluster": -0.46, "HSE06-D3(BJ)": -0.54, "rev-vdW-DF2": -0.63, "RPBE": 0.02, "ωB97M-V": -0.6}, "agreement": "The slab's 4 methods with dispersion agree on the sign, and span 0.19 eV, or 26% of r²SCAN+rVV10's value.", "zero_point_term_to_add_eV": {"r²SCAN+rVV10": 0.2}}, {"quantity": "reverse barrier, for a part of the step", "definition": "The energy of the saddle less that of the path's end.", "eV": {"r²SCAN+rVV10": 0.53, "CCSD(T) on a cluster": 0.66, "HSE06-D3(BJ)": 0.56, "rev-vdW-DF2": 0.51, "RPBE": 0.65, "ωB97M-V": 0.58}, "agreement": "The slab's 4 methods with dispersion span 0.07 eV, or 13% of r²SCAN+rVV10's value.", "zero_point_term_to_add_eV": {"r²SCAN+rVV10": 0.02}}, {"quantity": "largest rise", "definition": "Each method's own largest rise from one state to a later one, between the reactants and the products, among the states that it calculated. In r²SCAN+rVV10 it's from the adsorbed complex to the products apart.", "eV": {"r²SCAN+rVV10": 1.14, "CCSD(T) on a cluster": 0.97, "HSE06-D3(BJ)": 1.07, "rev-vdW-DF2": 1.08, "RPBE": 0.78, "ωB97M-V": 1.0}, "agreement": "The slab's 4 methods with dispersion span 0.14 eV, or 12% of r²SCAN+rVV10's value.", "zero_point_term_to_add_eV": {"r²SCAN+rVV10": -0.16}}, {"quantity": "adsorption energy", "definition": "The energy of the adsorbed complex less that of the reactants apart. It's negative where the gas binds, before it reacts. Only places near the reacting sites were searched.", "eV": {"r²SCAN+rVV10": -1.49, "CCSD(T) on a cluster": -1.28, "HSE06-D3(BJ)": -1.37, "rev-vdW-DF2": -1.41, "RPBE": -0.76, "ωB97M-V": -1.33}, "agreement": "The slab's 4 methods with dispersion agree on the sign, and span 0.16 eV, or 11% of r²SCAN+rVV10's value. RPBE, without dispersion, has the same sign as r²SCAN+rVV10.", "zero_point_term_to_add_eV": {"r²SCAN+rVV10": 0.18}}, {"quantity": "reaction energy", "definition": "The energy of the products apart less that of the reactants apart. It's negative where the step releases energy. The surface after was relaxed from this path's end, and may not be in its lowest form.", "eV": {"r²SCAN+rVV10": -0.35, "CCSD(T) on a cluster": -0.31, "HSE06-D3(BJ)": -0.3, "rev-vdW-DF2": -0.33, "RPBE": -0.39, "ωB97M-V": -0.33}, "agreement": "The slab's 4 methods with dispersion agree on the sign, and span 0.05 eV, or 14% of r²SCAN+rVV10's value. RPBE, without dispersion, has the same sign as r²SCAN+rVV10.", "zero_point_term_to_add_eV": {"r²SCAN+rVV10": 0.02}}, {"quantity": "reaction energy before anything leaves", "definition": "The energy of the path's end less that of the reactants apart.", "eV": {"r²SCAN+rVV10": -1.25, "CCSD(T) on a cluster": -1.13, "HSE06-D3(BJ)": -1.1, "rev-vdW-DF2": -1.13, "RPBE": -0.63, "ωB97M-V": -1.18}, "agreement": "The slab's 4 methods with dispersion agree on the sign, and span 0.15 eV, or 12% of r²SCAN+rVV10's value. RPBE, without dispersion, has the same sign as r²SCAN+rVV10.", "zero_point_term_to_add_eV": {"r²SCAN+rVV10": 0.17}}, {"quantity": "desorption energy of what leaves", "definition": "The energy of the products apart less that of the path's end. It includes the surface's relaxation afterwards, and no barrier to it was searched for.", "eV": {"r²SCAN+rVV10": 0.9, "CCSD(T) on a cluster": 0.82, "HSE06-D3(BJ)": 0.8, "rev-vdW-DF2": 0.81, "RPBE": 0.25, "ωB97M-V": 0.85}, "agreement": "The slab's 4 methods with dispersion agree on the sign, and span 0.10 eV, or 11% of r²SCAN+rVV10's value. RPBE, without dispersion, has the same sign as r²SCAN+rVV10.", "zero_point_term_to_add_eV": {"r²SCAN+rVV10": -0.16}}], "notes": ["A separate search over sites and conformers found no product of this equation alone that lies more than 0.05 eV below this path's.", "No rate is given, since the barrier or the vibrations that were calculated don't support one."], "states": {"about": "All of these are r²SCAN+rVV10's, unless a key names another method. An atom's number is its place in the cell, and a bonded neighbour is any atom within about 1.3 times the sum of the covalent radii, which at a saddle can be a mere contact. Energies count from the surface before the step, with any arriving gas far away. An imaginary wavenumber is from DFT's curvature along a direction that the optimiser's model gave, so its size is a lower limit. Stiff vibrations are the harmonic ones above 1300 cm⁻¹, of the atoms around the reacting bonds alone. Bader's charges are left out where their basins were doubtful, and on a slab with covalent bonds between like atoms, where their signs can mislead. Löwdin's are on another scale, and are too positive by the electrons that their orbitals miss, as their mean shows. A slab's gap and edges are those of the whole thin slab at its k-points, surface states and underside included, so they aren't the material's own. Those points omit Γ, so they can overstate even the slab's gap, and serve only to compare states. Where a molecule has no bound empty level, its LUMO is a state of its box. The dipole is the whole cell's, and is positive where its positive end is on top.", "in_order": [{"state": "the surface before the step", "is": "a minimum", "lengths_Å": {"Si49–O73": 1.67}, "stiff_vibrations_per_cm": [2147, 3815], "bonded_neighbours_Å": {"Si49": "O73 1.67, Si48 2.35, Si41 2.36, Si52 2.42", "O73": "H74 0.96, Si49 1.67"}, "loewdin_charges_e": {"Si49": 0.62, "O73": -0.75, "mean of all atoms": 0.04}, "gap_eV": {"r²SCAN+rVV10": 1.54, "HSE06-D3(BJ)": 1.99}, "band_edges_from_the_vacuum_eV": {"r²SCAN+rVV10": {"highest_filled": -4.92, "lowest_empty": -3.38}, "HSE06-D3(BJ)": {"highest_filled": -5.22, "lowest_empty": -3.23}}, "dipole_e_Å": 0.22}, {"state": "the first arriving gas", "is": "a molecule of HF", "lengths_Å": {"F85–H86": 0.92}, "stiff_vibrations_per_cm": [4095], "bonded_neighbours_Å": {"F85": "H86 0.92", "H86": "F85 0.92"}, "loewdin_charges_e": {"F85": -0.46, "H86": 0.53, "mean of all atoms": 0.04}, "homo_lumo_gap_eV": {"r²SCAN+rVV10": 9.73, "HSE06-D3(BJ)": 10.74}}, {"state": "the second arriving gas", "is": "a molecule of HF", "lengths_Å": {"F87–H88": 0.92}, "stiff_vibrations_per_cm": [4095], "bonded_neighbours_Å": {"F87": "H88 0.92", "H88": "F87 0.92"}, "loewdin_charges_e": {"F87": -0.46, "H88": 0.53, "mean of all atoms": 0.04}, "homo_lumo_gap_eV": {"r²SCAN+rVV10": 9.73, "HSE06-D3(BJ)": 10.74}}, {"state": "the adsorbed complex", "is": "a minimum off the path, the lowest that was found with the gas whole, which may lie at another site", "energy_eV": -1.49, "lengths_Å": {"F87–H86": 3.34, "F85–H86": 0.98, "F87–H88": 0.98, "H88–O75": 1.48, "H86–O73": 1.49}, "stiff_vibrations_per_cm": [2158, 2854, 2914, 3405], "bonded_neighbours_Å": {"O73": "H74 0.98, Si49 1.68", "O75": "H76 0.97, Si50 1.70", "F85": "H86 0.98", "H86": "F85 0.98", "F87": "H88 0.98", "H88": "F87 0.98"}, "loewdin_charges_e": {"O73": -0.71, "O75": -0.71, "F85": -0.48, "H86": 0.45, "F87": -0.47, "H88": 0.46, "mean of all atoms": 0.04}, "gap_eV": {"r²SCAN+rVV10": 1.54, "HSE06-D3(BJ)": 1.98}, "dipole_e_Å": -0.06}, {"state": "the path's start", "is": "a minimum", "energy_eV": -0.78, "lengths_Å": {"Si49–F85": 1.8, "F87–H86": 0.95, "O73–H88": 0.98, "F85–H86": 1.56, "F87–H88": 1.71, "Si49–O73": 1.9}}, {"state": "the saddle", "is": "a saddle", "energy_eV": -0.73, "lengths_Å": {"Si49–F85": 1.73, "F87–H86": 0.94, "O73–H88": 0.97, "F85–H86": 1.62, "F87–H88": 1.8, "Si49–O73": 2.04}, "angles_deg": {"H86–F85–Si49": 126, "O73–Si49–F85": 76, "F85–H86–F87": 156, "H88–F87–H86": 79, "F87–H88–O73": 151, "Si49–O73–H88": 120}, "imaginary_wavenumber_per_cm": 70, "stiff_vibrations_per_cm": [1688, 2141, 3158, 3530, 3641], "bonded_neighbours_Å": {"Si49": "F85 1.73, O73 2.04, Si52 2.40, Si48 2.44, Si41 2.44", "O73": "H88 0.97, H74 0.99, Si49 2.04", "F85": "Si49 1.73", "H86": "F87 0.94", "F87": "H86 0.94", "H88": "O73 0.97"}, "loewdin_charges_e": {"Si49": 0.72, "O73": -0.65, "F85": -0.5, "H86": 0.48, "F87": -0.46, "H88": 0.42, "mean of all atoms": 0.04}, "gap_eV": {"r²SCAN+rVV10": 1.53, "HSE06-D3(BJ)": 1.97}, "dipole_e_Å": 0.16}, {"state": "the path's end", "is": "a minimum", "energy_eV": -1.25, "lengths_Å": {"Si49–F85": 1.66, "F87–H86": 0.94, "O73–H88": 0.96, "F85–H86": 1.59, "F87–H88": 3.29, "Si49–O73": 3.38}, "stiff_vibrations_per_cm": [1643, 2177, 3584, 3656, 3859], "bonded_neighbours_Å": {"Si49": "F85 1.66, Si41 2.35, Si48 2.35, Si52 2.41", "O73": "H88 0.96, H74 0.97", "F85": "Si49 1.66", "H86": "F87 0.94", "F87": "H86 0.94", "H88": "O73 0.96"}, "loewdin_charges_e": {"Si49": 0.63, "O73": -0.73, "F85": -0.46, "H86": 0.48, "F87": -0.46, "H88": 0.42, "mean of all atoms": 0.04}, "gap_eV": {"r²SCAN+rVV10": 1.55, "HSE06-D3(BJ)": 2.0}, "dipole_e_Å": 0.02}, {"state": "the surface after the step", "is": "a minimum", "lengths_Å": {"Si49–F85": 1.62}, "stiff_vibrations_per_cm": [2157], "bonded_neighbours_Å": {"Si49": "F85 1.62, Si48 2.35, Si41 2.36, Si52 2.41", "F85": "Si49 1.62"}, "loewdin_charges_e": {"Si49": 0.69, "F85": -0.48, "mean of all atoms": 0.04}, "gap_eV": {"r²SCAN+rVV10": 1.54, "HSE06-D3(BJ)": 1.99}, "band_edges_from_the_vacuum_eV": {"r²SCAN+rVV10": {"highest_filled": -5.16, "lowest_empty": -3.62}, "HSE06-D3(BJ)": {"highest_filled": -5.46, "lowest_empty": -3.47}}, "dipole_e_Å": 0.06}, {"state": "the first leaving gas", "is": "a molecule of HF", "lengths_Å": {"F87–H86": 0.92}, "stiff_vibrations_per_cm": [4091], "bonded_neighbours_Å": {"H86": "F87 0.92", "F87": "H86 0.92"}, "loewdin_charges_e": {"H86": 0.53, "F87": -0.46, "mean of all atoms": 0.04}, "homo_lumo_gap_eV": {"r²SCAN+rVV10": 9.74, "HSE06-D3(BJ)": 10.74}}, {"state": "the second leaving gas", "is": "a molecule of H₂O", "lengths_Å": {"O73–H88": 0.96}, "stiff_vibrations_per_cm": [1643, 3812, 3913], "bonded_neighbours_Å": {"O73": "H88 0.96, H74 0.96", "H88": "O73 0.96"}, "loewdin_charges_e": {"O73": -0.73, "H88": 0.43, "mean of all atoms": 0.04}, "homo_lumo_gap_eV": {"r²SCAN+rVV10": 7.22, "HSE06-D3(BJ)": 7.97}}]}, "structures": {"about": "Positions in Å of the reacting groups and the atoms that hold them, with the vacuum along +z. The minima and saddles are r²SCAN+rVV10's. The slab is periodic in its plane, so two bonded atoms may be printed a cell apart.", "the path's start": "Si41 4.10 6.62 13.72; Si48 1.43 4.03 13.77; Si49 3.23 4.83 15.17; Si52 5.00 3.21 14.96; O73 3.41 6.06 16.61; H74 4.09 6.79 16.57; F85 2.49 3.89 16.52; H86 2.99 3.99 17.99; F87 3.32 4.49 18.74; H88 3.40 5.68 17.52", "the saddle": "Si41 4.11 6.68 13.79; Si48 1.48 4.04 13.75; Si49 3.27 4.86 15.18; Si52 4.98 3.18 14.97; O73 4.05 5.89 16.76; H74 4.58 6.73 16.76; F85 2.33 4.32 16.52; H86 2.86 4.09 18.03; F87 3.38 4.28 18.80; H88 4.01 5.51 17.65", "the path's end": "Si41 4.16 6.75 13.76; Si48 1.41 3.98 13.74; Si49 3.24 4.90 14.89; Si52 4.94 3.20 14.97; O73 5.49 5.48 17.35; H74 5.42 6.44 17.40; F85 2.72 5.30 16.42; H86 2.24 4.19 17.45; F87 1.99 3.45 17.98; H88 4.80 5.15 17.94"}, "notes_on_the_results": {"doubts": ["The path's start lies 0.71 eV above the adsorbed complex. No path up to it was converged, so a higher saddle may lie there.", "At the path's start F85–H86 and F87–H88 parted already. No saddle was located for that, and one may lie higher.", "One of the adsorbed forms that were tried reacted as DFT relaxed it, by this step or another, so there may be a way with no barrier."]}, "run_times": ["search for the step's paths with the learned potential PET-MAD and D3(BJ) (88 atoms): 2,887 s on 16 vCPUs (AMD EPYC).", "starts for a second search with the learned potential PET-MAD and D3(BJ) (88 atoms): 299 s on 8 vCPUs (AMD EPYC).", "searches for saddles and their ends with a learned potential, and not DFT (88 atoms): 44 s on one shared H100.", "single points on a second search's paths with the learned potential PET-MAD and D3(BJ) (88 atoms): 77 s on 4 vCPUs (AMD EPYC).", "r²SCAN+rVV10 relaxation, with the learned potential PET-MAD choosing the steps, 10 runs (83 to 88 atoms): 46 to 315 s each on 16 vCPUs (AMD EPYC, Intel Xeon).", "r²SCAN+rVV10 single point, with a search for lower electronic states, 13 runs (83 to 88 atoms): 63 to 154 s each on 16 vCPUs (AMD EPYC, Intel Xeon).", "r²SCAN+rVV10 relaxation of a molecule in the DFT code, with the learned potential PET-MAD choosing the steps, 3 runs (2 to 3 atoms): 11 to 42 s each on 8 vCPUs (AMD EPYC, Intel Xeon).", "r²SCAN+rVV10 single point of a molecule in the DFT code, with a search for lower electronic states, 3 runs (2 to 3 atoms): 13 to 30 s each on 8 vCPUs (AMD EPYC, Intel Xeon).", "r²SCAN+rVV10 search for saddles and their ends in the DFT code, with the learned potential PET-MAD choosing the steps (88 atoms): 566 s on 16 vCPUs (AMD EPYC).", "search for the lowest product with the learned potential PET-MAD and D3(BJ), 2 runs (86 to 88 atoms): 168 to 231 s each on 16 vCPUs (AMD EPYC).", "first guesses at the step's saddles with the learned potential PET-MAD and D3(BJ) (86 atoms): 156 s on 16 vCPUs (Intel Xeon).", "relaxations with a learned potential, and not DFT (83 atoms): 12 s on one shared H100.", "checks of the proposed structures with the learned potential PET-MAD and D3(BJ) (86 atoms): 21 s on 8 vCPUs (AMD EPYC).", "rev-vdW-DF2 single point of a molecule in the DFT code, with a search for lower electronic states, 3 runs (2 to 3 atoms): 9 to 25 s each on 8 vCPUs (AMD EPYC, Intel Xeon).", "RPBE single point of a molecule in the DFT code, with a search for lower electronic states, 3 runs (2 to 3 atoms): 6 to 10 s each on 8 vCPUs (AMD EPYC, Intel Xeon).", "HSE06-D3(BJ) single point of a molecule in the DFT code, with a search for lower electronic states, 3 runs (2 to 3 atoms): 12 to 24 s each on 8 vCPUs (AMD EPYC, Intel Xeon).", "ωB97M-V single point of a molecule in the DFT code, with a search for lower electronic states, 3 runs (2 to 3 atoms): 30 to 100 s each on 8 vCPUs (AMD EPYC, Intel Xeon).", "rev-vdW-DF2 single point, with a search for lower electronic states (84 atoms): 63 s on 16 vCPUs (Intel Xeon).", "RPBE single point, with a search for lower electronic states (84 atoms): 55 s on 16 vCPUs (Intel Xeon).", "HSE06-D3(BJ) single point, with a search for lower electronic states (84 atoms): 15 s on one H200.", "ωB97M-V single point, with a search for lower electronic states (84 atoms): 36 s on one H200.", "rev-vdW-DF2 single points on 4 structures in the DFT code, with a search for lower electronic states (88 atoms): 294 s on 16 vCPUs (Intel Xeon).", "RPBE single points on 4 structures in the DFT code, with a search for lower electronic states (88 atoms): 134 s on 16 vCPUs (AMD EPYC).", "HSE06-D3(BJ) single points on 4 structures in the DFT code, with a search for lower electronic states (88 atoms): 59 s on one H100.", "ωB97M-V single points on 4 structures in the DFT code, with a search for lower electronic states (88 atoms): 159 s on one H100.", "r²SCAN+rVV10 force constants by finite differences in the DFT code, 5 runs (83 to 88 atoms): 302 to 1,032 s each on 16 vCPUs (AMD EPYC, Intel Xeon).", "r²SCAN+rVV10 force constants by finite differences in the DFT code, 3 runs (2 to 3 atoms): 25 to 110 s each on 8 vCPUs (AMD EPYC, Intel Xeon).", "search for adsorbed complexes with the learned potential PET-MAD and D3(BJ), 2 runs (88 atoms): 443 to 500 s each on 16 vCPUs (AMD EPYC).", "single points of a molecule or a capped cluster in HSE06-D3(BJ), ωB97M-V, r²SCAN+rVV10, in a triple-zeta basis, in the DFT code, 8 runs (2 to 19 atoms): 3 to 23 s each on 8 vCPUs (AMD EPYC, Intel Xeon).", "CCSD(T) of a molecule or a capped cluster in a triple-zeta basis, with MP2 in a quadruple-zeta one, in the DFT code, 5 runs (2 to 15 atoms): 4 to 136 s each on 8 vCPUs (AMD EPYC, Intel Xeon).", "CCSD(T) of a molecule or a capped cluster in a triple-zeta basis, with MP2 in a quadruple-zeta one, in the DFT code, 3 runs (19 atoms): 48 to 137 s each on 16 vCPUs (AMD EPYC, Intel Xeon)."]}